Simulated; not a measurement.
{"formula": "TiIr2Cu", "space_group": "P4/mmm", "property": "Mössbauer parameters", "of": {"nucleus": "193Ir"}, "method": {"name": "r²SCAN", "program": "dft", "known_error": "These runs use the DFT code's usual PAW data, as the ground state did."}, "notes": ["The hyperfine field rests on the calculated magnetic order, leaves out its orbital and dipolar parts, which can be as large, and isn't given as a value. It has hardly been tested at this nucleus, and may be several times off.", "Spin–orbit coupling is left out, which can move the gradients at and beside Ir. In our tests it moved some heavy elements' by next to nothing, and Bi's in Bi₂Se₃ by over half.", "The gradients are those of the magnetic state, whose order, uneven filling of the orbitals or slight distortion can give a site a gradient or an asymmetry that the structure's symmetry forbids."], "caution": "The crystal's structure or ground state is in some doubt; see the notes after the results.", "structure": {"cell": {"a": 3.913, "c": 3.578}, "sites": [["Ti", "1a", 0, 0, 0], ["Ir", "2e", 0, 0.5, 0.5], ["Cu", "1c", 0.5, 0.5, 0]], "relaxed_in": "r²SCAN", "starting_structure": "a calculated one from the Alexandria database"}, "values": {"sites": {"Ir": {"isomer_shift_mm_per_s": 0.64, "quadrupole_splitting_mm_per_s": 2.41, "Vzz_1e21_V_per_m2": 15.0, "asymmetry": 0.49, "Vzz_axis": "along c", "contact_hyperfine_field_T": null}}}, "ground_state": {"method": "r²SCAN", "program": "dft", "energy_above_hull_meV_per_atom": 76, "magnetic_order": "ferromagnetic", "kind_of_order_is_decided_in_this_method": false}, "notes_on_the_results": {"notes": ["The parameters are for atoms at rest. Velocities are for the γ ray of 73 keV. The splitting has the sign of eQVzz, for the ground level's tabulated quadrupole moment Q of +751 mb (Stone, IAEA, INDC(NDS)-0833, 2021).", "At Ir the calculation gives a contact hyperfine field of −0.9 T, counted as positive along the crystal's net spin moment.", "By Löwdin's projections in the DFT code, Ir's d orbitals hold 8.08 electrons, and dxy + dx²−y² − (dxz + dyz)/2 − dz² is −0.13, with z along the axis of Vzz. These counts move charge from anions to cations, so they compare only between sites with like neighbours, and to about 0.03 electron. A positive imbalance makes Vzz more positive, but uneven p orbitals, which aren't counted, often outweigh it.", "The isomer shift is against Ir metal, from the density at the nucleus by a straight line that is fitted to the measured shifts of 7 sites. So few sites make the known error itself unsure, and five of them are complex ions, which we calculated in salts of our own choice.", "The remaining notes are on the crystal's structure and ground state.", "The magnetic order is undecided, since the lowest states are too close to rank with confidence. DFT often gives a metal weak moments that the real one lacks, so this one's may not be real."]}, "run_times": {"this_property": ["r²SCAN single point with electric field gradients (8 atoms, 3,630 k-points, spin-polarised): 70 s on 16 vCPUs (Intel Xeon).", "r²SCAN single point with electric field gradients on a coarser k-mesh as a check (8 atoms, 1,664 k-points, spin-polarised): 74 s on 4 vCPUs (Intel Xeon).", "r²SCAN single point (8 atoms, 1,872 k-points, spin-polarised): 60 s on 16 vCPUs (AMD EPYC).", "Together these used 40 vCPU-minutes."]}}